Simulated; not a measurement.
{"formula": "RbYI4", "space_group": "C2/c", "property": "relaxed structure and formation energy", "method": {"name": "r²SCAN+rVV10", "program": "our DFT code"}, "notes": ["A learned potential took the relaxation's first steps, and DFT finished it. No distortion of lower symmetry was looked for, except any that an order of spins or orbitals brings, so the crystal may be unstable against one.", "The values with spin–orbit coupling rest on a further run, with no atom moved. All the others leave it out. In our tests on six compounds, our DFT code and VASP differed by 0.01 eV per atom on average in the coupling's effect on the formation energy.", "The hull is built from a list of measured and predicted phases of these elements, in the same method. Most of those were relaxed by a learned potential and then loosely by DFT, which in a few left the potential's cell as it was.", "In our tests the cohesive energies of 22 transition metals missed by 0.4 eV per atom on average, and a compound carries its elements' errors in proportion.", "A label such as I1 counts that element's sites, in the structure's order.", "The formation energy is relative to bcc Rb, hcp Y (ferromagnetic in r²SCAN+rVV10, unlike the real metal; the moments lower that metal by about 40 meV per Y atom) and solid I₂.", "Our list of phases has no other structure of this formula, so none was compared.", "The gap of a halide in r²SCAN+rVV10 is typically 25 to 35% too narrow, by our tests.", "With spin–orbit coupling a gap in r²SCAN+rVV10 is usually too narrow, so it needn't be nearer the real one than the gap without."], "values": {"formation_energy_eV_per_atom": -1.608, "energy_above_hull_meV_per_atom": 61, "cohesive_energy_eV_per_atom": 3.44, "band_gap_eV": 3.36, "gap_is_direct": false, "least_direct_gap_eV": 3.44, "density_g_per_cm3": 3.42, "volume_Å3_per_atom": 55.24, "magnetic_order": "none", "formation_energy_with_spin_orbit_eV_per_atom": -1.591, "band_gap_with_spin_orbit_eV": 3.09, "least_direct_gap_with_spin_orbit_eV": 3.3, "dimensions_of_bonding": 3, "is_polar": false, "nearest_neighbours_Å": {"Y–I": 2.95, "Rb–I": 3.57}, "neighbours": {"Rb": "6 I (2 at 3.57, 2 at 3.61 and 2 at 3.87 Å)", "Y": "6 I (2 at 2.95, 2 at 3.06 and 2 at 3.09 Å) [YI₆ octahedron, angles 86 to 95°]", "I1": "2 Y at 3.06 and 3.09 Å (94° apart) and 1 Rb at 3.87 Å", "I2": "1 Y at 2.95 Å and 2 Rb at 3.57 and 3.61 Å"}, "lowest_mixture_of_other_formulas": [{"formula": "Rb2YI5", "space_group": "Pnma", "share_of_atoms": 0.667, "formation_energy_eV_per_atom": -1.693, "structure_is_by_analogy": true}, {"formula": "YI3", "space_group": "R-3", "share_of_atoms": 0.333, "formation_energy_eV_per_atom": -1.624, "structure_is_from": "the Materials Project"}], "energy_above_that_mixture_meV_per_atom": 61}, "structure": {"cell": {"a": 11.328, "b": 16.522, "c": 7.68, "beta": 112.72}, "sites": [["Rb", "4e", 0, 0.2605, 0.25], ["Y", "4e", 0, 0.9288, 0.25], ["I", "8f", 0.1612, 0.0644, 0.1744], ["I", "8f", 0.181, 0.1937, 0.7207]], "relaxed_in": "r²SCAN+rVV10", "before_relaxation": {"source": "a calculated one from the Alexandria database", "space_group": "C2/c", "cell": {"a": 11, "b": 17.964, "c": 7.873, "beta": 108.16}, "sites": [["Rb", "4e", 0, 0.2388, 0.25], ["Y", "4e", 0, 0.9337, 0.25], ["I", "8f", 0.1611, 0.058, 0.1473], ["I", "8f", 0.1818, 0.1813, 0.7046]]}}, "notes_on_the_results": {"notes": ["Through its 6 I, Y shares edges with 2 Y. That count leaves out Rb.", "No moments survive from a start with parallel spins.", "The band gap is indirect, from a point near k = (0.27, 0, −0.14) to a point near k = (0.2, 1, −0.45). The least direct gap lies at a point near k = (0.01, 1, 0.4). Here k is in the reciprocal axes of the conventional cell."], "on_the_method": {"known_error": "On compounds with a large volume per atom in our tests, it missed measured formation enthalpies by 0.06 eV per atom and volumes by 1.7% on average. Its competing phases and elements may have used any of our builds. Put on one zero, their energies agreed within 0.13 meV per atom in nine of ten, but about one magnetic run in fifty ended in another state."}}, "run_times": {"relaxation_and_ground_state": ["The learned potential PET-MAD, first guess at the structure, which DFT may not use (12 atoms): 11 s on 4 vCPUs (Intel Xeon).", "Our DFT code, r²SCAN+rVV10 single point, 2 runs (12 atoms): 8 s (12 k-points) and 22 s (16 k-points, spin-polarised) on 4 vCPUs (AMD EPYC).", "Our DFT code, r²SCAN+rVV10 relaxation, 3 runs (12 atoms): from 5 s (16 k-points, 2 steps) to 20 s (60 k-points, 2 steps) on 16 vCPUs, summing to 34 s.", "Our DFT code, r²SCAN+rVV10 single point with band energies, 3 runs (12 atoms, 16 k-points): from 8 s (bands at 49 k-points) to 14 s (bands at 40 k-points) on 16 vCPUs, summing to 34 s.", "Our DFT code, r²SCAN+rVV10 single point with band energies (12 atoms, 16 k-points, bands at 10 k-points): 12 s on 4 vCPUs (AMD EPYC).", "Our DFT code, r²SCAN+rVV10+SOC single point with band energies, 2 runs (12 atoms, 12 k-points): 29 s (bands at 13 k-points) and 38 s (with a search for the band edges over many further k-points) on 16 vCPUs (Intel Xeon).", "Together these used 40 vCPU-minutes."]}}